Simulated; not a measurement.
{"formula": "ThAu2In", "space_group": "Fm-3m", "property": "Mössbauer parameters", "of": {"nucleus": "197Au"}, "method": {"name": "r²SCAN", "program": "dft", "known_error": "In our tests on ten salts, and no alloy, its splittings missed the measured ones by 0.4 mm/s on average, and by as much where they were small."}, "notes": ["The parameters are for atoms at rest. They are calculated with harder PAW data than usual. Velocities are for the γ ray of 77.3 keV.", "The line was fitted to shifts from −1.47 to +2.45 mm/s, so one outside that range may be further off.", "The values leave out spin–orbit coupling."], "structure": {"cell": {"a": 7.145}, "sites": [["Th", "4a", 0, 0, 0], ["Au", "8c", 0.25, 0.25, 0.25], ["In", "4b", 0.5, 0.5, 0.5]], "relaxed_in": "r²SCAN", "starting_structure": "a measured one from the Crystallography Open Database"}, "values": {"sites": {"Au": {"isomer_shift_mm_per_s": null, "quadrupole_splitting_mm_per_s": 0}}}, "ground_state": {"method": "r²SCAN", "program": "dft", "energy_above_hull_meV_per_atom": 0, "magnetic_order": "none"}, "notes_on_the_results": {"notes": ["At Au the isomer shift comes out as +6.10 mm/s.", "By Löwdin's projections, Au's d orbitals hold 9.55 electrons. These counts move charge from anions to cations, so they compare only between sites with like neighbours, and to about 0.03 electron.", "The isomer shift is against a source in Pt, from the density at the nucleus by a straight line that is fitted to the measured shifts of 12 sites. It misses those by nearly a fifth of their range, so the shift isn't given as a value."]}, "run_times": {"this_property": ["r²SCAN single point with electric field gradients, 2 runs (4 atoms, 800 eV cutoff): 27 s (16×16×16 k-mesh) and 73 s (22×22×22 k-mesh) on 4 vCPUs (AMD EPYC).", "r²SCAN single point (4 atoms, 13×13×13 k-mesh): 6 s on 4 vCPUs (AMD EPYC).", "Together these used 7.1 vCPU-minutes."]}}